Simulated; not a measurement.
{"formula": "Zr4RhCd", "space_group": "P4/mmm", "property": "relaxed structure and formation energy", "method": {"name": "r²SCAN", "program": "dft", "known_error": "On alloys and other crystals with few anions or none in our tests, it missed measured formation enthalpies by 0.05 eV per atom and volumes by 1.5% on average. Its competing phases and elements may have used any of our builds. Put on one zero, their energies agreed within 0.13 meV per atom in nine of ten, but about one magnetic run in fifty ended in another state."}, "notes": ["A learned potential took the relaxation's first steps, and DFT finished it. No distortion of lower symmetry was looked for, except any that an order of spins or orbitals brings, so the crystal may be unstable against one.", "The hull is built from a list of measured and predicted phases of these elements, in the same method. Most of those were relaxed by a learned potential and then loosely by DFT, which in a few left the potential's cell as it was.", "In our tests the cohesive energies of 22 transition metals missed by 0.4 eV per atom on average, and a compound carries its elements' errors in proportion.", "The states at the Fermi level are averaged over about 0.1 eV.", "A label such as Zr1 counts that element's sites, in the structure's order.", "The formation energy is relative to ω-Zr (lower in r²SCAN than its usual form), fcc Rh and hcp Cd.", "Our list of phases has no other structure of this formula, so none was compared."], "structure": {"cell": {"a": 3.317, "c": 11.425}, "sites": [["Zr", "2g", 0, 0, 0.3224], ["Zr", "2h", 0.5, 0.5, 0.142], ["Rh", "1a", 0, 0, 0], ["Cd", "1d", 0.5, 0.5, 0.5]], "relaxed_in": "r²SCAN", "before_relaxation": {"source": "a calculated one from the Open Quantum Materials Database", "space_group": "P4/mmm", "cell": {"a": 3.324, "c": 11.468}, "sites": [["Zr", "2g", 0, 0, 0.3222], ["Zr", "2h", 0.5, 0.5, 0.1425], ["Rh", "1a", 0, 0, 0], ["Cd", "1d", 0.5, 0.5, 0.5]]}}, "values": {"formation_energy_eV_per_atom": -0.365, "energy_above_hull_meV_per_atom": 0, "cohesive_energy_eV_per_atom": 5.24, "band_gap_eV": 0.0, "states_at_fermi_level_per_eV_per_atom": 0.69, "unenhanced_sommerfeld_coefficient_mJ_per_K2_per_mol_of_atoms": 1.62, "density_g_per_cm3": 7.66, "volume_Å3_per_atom": 20.95, "magnetic_order": "none", "dimensions_of_bonding": 3, "is_polar": false, "nearest_neighbours_Å": {"Zr–Rh": 2.85, "Zr–Cd": 3.1}, "neighbours": {"Zr1": "4 Cd at 3.10 Å and 8 Zr (4 at 3.12 and 4 at 3.32 Å)", "Zr2": "4 Rh at 2.85 Å and 9 Zr (4 at 3.12, 1 at 3.24 and 4 at 3.32 Å)", "Rh": "8 Zr at 2.85 Å and 4 Rh at 3.32 Å", "Cd": "8 Zr at 3.10 Å and 4 Cd at 3.32 Å [cuboctahedron]"}, "lowest_mixture_of_other_formulas": [{"formula": "Zr2Cd", "space_group": "I4/mmm", "share_of_atoms": 0.5, "formation_energy_eV_per_atom": -0.128, "structure_is_from": "the Materials Project"}, {"formula": "Zr2Rh", "space_group": "I4/mmm", "share_of_atoms": 0.5, "formation_energy_eV_per_atom": -0.591, "structure_is_by_analogy": true}], "energy_above_that_mixture_meV_per_atom": -5}, "notes_on_the_results": {"notes": ["The Zr₂Rh in the mixture lies 7 meV per atom below a measured form, which is in space group I4/mcm (COD 1524522).", "The relaxed crystal is itself among the listed phases, one from OQMD.", "No lower state came from starting with parallel or opposed spins."]}, "run_times": {"relaxation_and_ground_state": ["The learned potential PET-MAD, first guess at the structure, which DFT may not use (6 atoms): 13 s on 4 vCPUs (AMD EPYC).", "r²SCAN single point, 10 runs: from 6 s (6 atoms, 256 k-points, light settings) to 16 s (12 atoms, 128 k-points, spin-polarised, light settings) on 4 vCPUs, summing to 1.9 min.", "r²SCAN relaxation (6 atoms, 288 k-points, 6 steps): 32 s on 4 vCPUs (Intel Xeon Platinum 8124M).", "r²SCAN single point with band energies (6 atoms, 392 k-points, bands at 164 k-points): 25 s on 4 vCPUs (Intel Xeon Platinum 8375C).", "Together these used 12 vCPU-minutes."]}}